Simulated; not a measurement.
{"formula": "Si", "space_group": "Fd-3m", "property": "the optical frequencies, with the atoms that move in each", "method": {"name": "lattice dynamics at Γ, starting from the crystal as relaxed in rev-vdW-DF2", "program": "VASP 6.6.1", "run_in": "rev-vdW-DF2", "as_run": ["VASP calculated the vibrations at Γ from displacements in rev-vdW-DF2, for the relaxed crystal."], "in_general": "The harmonic frequencies at the zone centre of the primitive cell are calculated in the ground state's own method and magnetic order, for a metal or an insulator. They leave out the longitudinal shift, anharmonicity and the rest of the zone, so they can't show that a crystal is stable. Against 15 or more crystals' measurements, r²SCAN's and HSE06's highest frequency was typically 2 or 3% off, more if soft. Our DFT code gives the force constants, or VASP the forces on displaced atoms, from which our own scripts take them. The scripts impose the crystal's symmetry and the acoustic sum rule, and find the modes."}, "notes": ["VASP calculated the vibrations at Γ from displacements in rev-vdW-DF2, for the relaxed crystal."], "values": {"lowest_optical_vibration_at_Γ_in_cm⁻¹": 506, "highest_vibration_at_Γ_without_the_longitudinal_shift_in_cm⁻¹": 506}, "structure": {"origin_choice": 2, "cell": {"a": 5.457}, "sites": [["Si", "8a", 0.125, 0.125, 0.125]], "relaxed_in": "rev-vdW-DF2", "starting_structure": "a measured one from the Crystallography Open Database"}, "notes_on_the_results": {"notes": ["Optical vibrations at Γ in cm⁻¹: 506 (×3).", "The root mean square of all the frequencies at Γ, with the three acoustic ones as zero, is 358 cm⁻¹."]}, "run_times": {"this_calculation": ["VASP, rev-vdW-DF2 forces in one displaced cell for Γ phonons (2 atoms, 7×7×7 k-mesh): 22 s on 16 vCPUs (AMD EPYC)."]}}